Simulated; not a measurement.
{"formula": "C10H12N4O", "space_group": "P2/c", "property": "band gap under pressure", "method": {"name": "r²SCAN+rVV10, from cells of slightly less and more volume with the shape and atoms relaxed, at 0 K", "program": "dft", "known_error": "In our tests of r²SCAN on nine mostly stiff crystals without moments, the gap's dE/d ln V was on average 1.0 eV from the measured one and its dE/dP 7 meV per GPa, though a soft crystal's error per GPa can be many times that."}, "notes": ["Its molecules, chains or layers are only weakly bound to one another, so the modulus, and any slope per GPa, is rough."], "caution": "The crystal's structure or ground state is in some doubt; see the notes after the results.", "values": {"gap_slope_with_pressure_meV_per_GPa": -153, "gap_slope_with_log_volume_eV": 1.93, "least_direct_gap_slope_with_log_volume_eV": 1.74, "hydrostatic_bulk_modulus_GPa": 12.6}, "structure": {"cell": {"a": 11.871, "b": 6.38, "c": 6.63, "beta": 105.06}, "sites": [["C", "4g", 0.1424, 0.0195, 0.0018], ["C", "4g", 0.2298, 0.1584, 0.9718], ["C", "4g", 0.3085, 0.4458, 0.8745], ["C", "4g", 0.3486, 0.1196, -0.0001], ["C", "4g", 0.3981, 0.3009, 0.9392], ["H", "4g", 0.0123, 0.3107, 0.1403], ["H", "4g", 0.1275, 0.4295, 0.8494], ["H", "4g", 0.1669, 0.1449, 0.5312], ["H", "4g", 0.3099, 0.3975, 0.3135], ["H", "4g", 0.3922, -0.0245, 0.0602], ["H", "4g", 0.488, 0.3262, 0.9405], ["O", "2e", 0, 0.4064, 0.25], ["N", "4g", 0.0368, 0.0809, 0.9913], ["N", "4g", 0.208, 0.3592, 0.8956]], "relaxed_in": "r²SCAN+rVV10", "starting_structure": "a measured one from the Crystallography Open Database"}, "ground_state": {"method": "r²SCAN+rVV10", "program": "dft", "energy_above_hull_meV_per_atom": 220, "band_gap_eV": 1.82, "magnetic_order": "none"}, "notes_on_the_results": {"notes": ["With 2% less and more volume (steps of 0.02 in ln V), and the shape and atoms relaxed, the pressure changes by +0.27 and −0.23 GPa, which is a bulk modulus of 12.6 GPa. Each 1% of volume changes a by 0.17%, b by 0.29% and c by 0.49%, and the angles too.", "The r²SCAN+rVV10 gap changes by −39 meV when squeezed and by +38 meV when stretched, so dE/d ln V is 1.93 eV and dE/dP is −152.5 meV per GPa.", "The least direct gap changes by −36 meV when squeezed and by +34 meV when stretched, so its dE/d ln V is 1.74 eV and its dE/dP is −137.8 meV per GPa.", "The remaining notes are on the crystal's structure and ground state.", "Its volume ends 8% smaller than in the measured structure from which it began. The calculation leaves out thermal and zero-point expansion.", "In our tests on crystals of molecules, so narrow a gap in r²SCAN+rVV10 was typically 25 to 40% narrower than HSE06's, which may itself be too narrow."]}, "run_times": {"this_property": ["r²SCAN+rVV10 relaxation in a fixed cell, 9 runs (54 atoms, 90 k-points): from 10 s (1 step) to 78 s (9 steps) on 16 vCPUs, summing to 5.6 min.", "r²SCAN+rVV10 single point with band energies, 3 runs (54 atoms, 24 k-points, bands at 37 k-points): 12 to 15 s each on 16 vCPUs (Intel Xeon), summing to 41 s.", "Together these used 1.7 vCPU-hours."]}}